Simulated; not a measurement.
{"formula": "Cs3NaPb2F9", "space_group": "P-3m1", "property": "Bader charges", "method": {"name": "r²SCAN, with Bader's analysis of the density", "program": "our DFT code", "known_error": "In our tests on over 100 crystals, our DFT code's and VASP's mean charges of an element differed by 0.01 e in the median, and by about 0.3 e at most, in perchlorates, where our DFT code's match a calculation with all the electrons."}, "notes": ["A Bader charge is not an oxidation state: in a salt it's usually smaller, and in an alloy it also counts how the atoms share the space.", "Our own script averages the atoms' charges, and gives any maximum of the density on a bond between two like atoms of a non-metal or metalloid to those atoms.", "Electrons between the atoms, as in an electride, count as an atom's unless the density has a maximum there.", "The values leave out spin–orbit coupling."], "caution": "The crystal's structure or ground state is in some doubt; see the notes after the results.", "values": {"mean_charges_e": {"Cs": 0.92, "Na": 0.91, "Pb": 1.74, "F": -0.79}, "mean_basin_volumes_Å3": {"Cs": 34.8, "Na": 8.3, "Pb": 18.4, "F": 16.8}}, "structure": {"cell": {"a": 6.552, "c": 8.079}, "sites": [["Cs", "1a", 0, 0, 0], ["Cs", "2d", "1/3", "2/3", 0.3451], ["Na", "1b", 0, 0, 0.5], ["Pb", "2d", "1/3", "2/3", 0.8228], ["F", "3e", 0.5, 0, 0], ["F", "6i", 0.1684, 0.8316, 0.6637]], "relaxed_in": "r²SCAN", "starting_structure": "a calculated one from the Alexandria database"}, "ground_state": {"method": "r²SCAN", "program": "our DFT code", "energy_above_hull_meV_per_atom": 27, "magnetic_order": "none"}, "notes_on_the_results": {"notes": ["The remaining notes are on the crystal's structure and ground state.", "The ground state's Fermi level lies about 0.4 eV below a gap of about 4.3 eV, with 1 hole between them for every 15 atoms.", "In our runs, under 1% of the halogen-rich crystals that began from a measured structure were metals without moments. So the real crystal may distort, split its valences or take moments, and have a gap, though HSE06 seldom opened one in such a metal's own structure."]}, "run_times": {"this_property": ["Our DFT code, r²SCAN single point with Bader charges (15 atoms, 288 k-points): 28 s on 4 vCPUs (Intel Xeon)."]}}